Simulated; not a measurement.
{"formula": "BaCaCuO3", "space_group": "C2/m", "property": "surface energy and band edges", "of": {"face": "(1 1 -1)", "termination": "Ca, with 2 O at 0.42 Å beneath it as cut"}, "method": {"name": "r²SCAN on a slab, with HSE06 for the band edges that are marked so", "program": "dft", "known_error": "Magnets with a gap are untested, and on ten faces of other crystals ionisation energies were on average 0.8 eV too low in r²SCAN and 0.4 eV off in HSE06, and up to 1.7 and 1.1 too low."}, "notes": ["The slab was started in the crystal's magnetic order, and no other was tried at the face.", "The band edges are the crystal's own, and leave out the face's states in the gap.", "The moments are sizes, for each element's outermost atoms, however deep those lie. Each is within a sphere whose radius is about 0.4 of its atom's shortest bond, so a change in that bond at the face changes the value by that alone.", "The cut breaks 11.6 Ca–O (2.44 to 2.54 Å), 7.8 Ba–O (2.74 to 2.81 Å) and 3.9 Cu–O (1.95 Å) bonds per nm², for the two new faces together.", "The slab's atoms weren't shaken in DFT, so any distortion that orders the orbitals at the face may have been missed. In our tests with a U on six faces whose ions have a choice of orbitals, shaking lowered two surface energies, by 12 and 23%.", "The slab is bare and stoichiometric. A learned potential (PET-OMat) chose its cut and starting positions, from which r²SCAN relaxed it, with its middle held. A reconstruction may have been missed.", "The remaining notes are on the crystal's structure and ground state.", "r²SCAN can choose the wrong magnetic order, or give one to a crystal that really has none."], "caution": "Some of these results are doubtful; see the notes after them.", "structure": {"cell": {"a": 12.998, "b": 3.91, "c": 7.148, "beta": 105.47}, "sites": [["Ba", "4i", 0.1447, 0, 0.0771], ["Ca", "4i", 0.1484, 0, 0.5685], ["Cu", "4i", 0.498, 0, 0.7137], ["O", "4i", 0.001, 0, 0.2859], ["O", "4i", 0.3418, 0, 0.6483], ["O", "4i", 0.3481, 0, 0.2024]], "relaxed_in": "r²SCAN", "starting_structure": "a calculated one from the Alexandria database", "slab": {"atoms": 144, "thickness_A": 20.4, "surface_cell": {"a": 8.51, "b": 12.35, "gamma": 101.1}}}, "values": {"surface_energy_J_per_m2": 0.84, "ionisation_energy_eV": 3.43, "electron_affinity_eV": 2.34, "ionisation_energy_hse06_eV": 4.09, "electron_affinity_hse06_eV": 1.48, "gap_at_face_eV": 0.73, "empty_surface_states_below_conduction_bottom_eV": 0.36, "tensile_surface_stress_averaged_over_directions_N_per_m": 1.0, "outer_atoms_move_out_from_slab_middle_A": {"Ca": -0.37}, "moment_within_spheres_of_topmost_atoms_μB": {"Cu": 0.29}, "their_moment_within_spheres_in_the_crystal_μB": {"Cu": 0.45}}, "ground_state": {"method": "r²SCAN", "program": "dft", "energy_above_hull_meV_per_atom": 39, "magnetic_order": "antiferromagnetic"}, "notes_on_the_results": {"notes": ["HSE06 changes the step in potential across the face by 0.5 eV, far more than usual, so its band edges are less sure.", "Another cut of this face gives 0.81 J/m².", "The remaining notes are on the crystal's structure and ground state.", "Without a U, the gap in r²SCAN of a compound with moments on an open d shell can be several times too narrow."]}, "run_times": {"this_property": ["The learned potential PET-OMat, first guess at the structure, which DFT may not use (24 atoms): 10 s on 4 vCPUs (AMD EPYC).", "The learned potential PET-OMat, screening and relaxations of candidate slabs, 4 runs: from 67 s (at most 96 atoms, 1 face) to 5.8 min (at most 96 atoms, 12 faces) on 16 vCPUs (AMD EPYC), summing to 10 min.", "r²SCAN relaxation in a fixed cell, 8 runs (spin-polarised, cell with vacuum): from 22 s (48 atoms, 9 k-points, 6 steps) to 13 min (144 atoms, 6 k-points, 5 steps) on 16 vCPUs, summing to 27 min.", "r²SCAN single point, 15 runs (spin-polarised): from 8 s (24 atoms, 36 k-points) to 4.8 min (144 atoms, 12 k-points, cell with vacuum) on 16 vCPUs, summing to 22 min.", "r²SCAN single point with band energies, 5 runs (spin-polarised): from 6 s (24 atoms, 18 k-points, bands at 1 k-point) to 9.4 min (144 atoms, 12 k-points, bands at 17 k-points, cell with vacuum) on 16 vCPUs (AMD EPYC), summing to 20 min.", "HSE06 single point with band energies (24 atoms, 18 k-points, bands at 6 k-points, spin-polarised): 67 s on 16 vCPUs (Intel Xeon).", "HSE06 single point, 4 runs (spin-polarised, cell with vacuum): from 1.7 min (48 atoms, 4 k-points) to 25 min (96 atoms, 4 k-points) on 16 vCPUs, summing to 49 min.", "Together these used 35 vCPU-hours.", "These runs were for 4 cuts of its faces together."]}}